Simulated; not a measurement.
{"formula": "Y8Pd2Cu", "space_group": "C2/m", "property": "electric field gradients and quadrupole couplings", "method": {"name": "r²SCAN", "program": "our DFT code", "known_error": "In our tests on 74 crystals, none a known magnet or with a U, 83 quadrupole couplings lay typically 10% from the measured ones, but small ones can be far off, and in four salts with nearly degenerate d orbitals Fe's Mössbauer splittings were mostly 1.6 to 3 times too large."}, "notes": ["The gradients are for atoms at rest. Vzz is the tensor's principal value of largest size. A coupling is the size of eQVzz/h, for the isotope's tabulated quadrupole moment Q (Stone, IAEA, INDC(NDS)-0833, 2021). A site's number counts its element's sites in the structure's order.", "The gradient at Pd is what is left of large parts that cancel. In our repeats of gradients over 0.3 × 10²¹ V/m² that passed our other checks, our DFT code's and VASP's sizes differed by over a quarter at 3 of 36 sites of Pd and 12 of 55 of Pt.", "The gradients are those of the magnetic state, whose order, uneven filling of the orbitals or slight distortion can give a site a gradient or an asymmetry that the structure's symmetry forbids. Where it makes a site's atoms differ, the largest is given. An NQR line leaves out the hyperfine field of that order, which would split it."], "caution": "Some of these results are doubtful; see the notes after them.", "structure": {"cell": {"a": 17.542, "b": 5.109, "c": 6.771, "beta": 105.63}, "sites": [["Y", "4i", 0.0905, 0, 0.4505], ["Y", "4i", 0.1673, 0, 0.9778], ["Y", "4i", 0.2975, 0, 0.6756], ["Y", "4i", 0.4656, 0, 0.2125], ["Pd", "4i", 0.3125, 0, 0.274], ["Cu", "2a", 0, 0, 0]], "relaxed_in": "r²SCAN", "starting_structure": "a calculated one from the Alexandria database"}, "values": {"sites": {"Y1": {"Vzz_1e21_V_per_m2": -3.7, "asymmetry": 0.65}, "Y2": {"Vzz_1e21_V_per_m2": -2.69, "asymmetry": 0.21}, "Y3": {"Vzz_1e21_V_per_m2": 1.38, "asymmetry": 0.67}, "Y4": {"Vzz_1e21_V_per_m2": -2.57, "asymmetry": 0.26}, "Pd": {"Vzz_1e21_V_per_m2": -10.4, "asymmetry": 0.5, "isotope": "105Pd", "quadrupole_coupling_size_MHz": 166, "highest_NQR_line_MHz": 47.7}, "Cu": {"Vzz_1e21_V_per_m2": 1.26, "asymmetry": 0.83, "Vzz_axis": "at 24° to its shortest bond (to Y)", "isotope": "63Cu", "quadrupole_coupling_size_MHz": 6.69, "highest_NQR_line_MHz": 3.71}}}, "ground_state": {"method": "r²SCAN", "program": "our DFT code", "energy_above_hull_meV_per_atom": 60, "magnetic_order": "ferromagnetic"}, "notes_on_the_results": {"notes": ["By Löwdin's projections, Cu's d orbitals hold 9.70 electrons, and dxy + dx²−y² − (dxz + dyz)/2 − dz² is 0.00, with z along the axis of Vzz. These counts move charge from anions to cations, so they compare only between sites with like neighbours, and to about 0.03 electron. A positive imbalance makes Vzz more positive, but uneven p orbitals, which aren't counted, often outweigh it.", "At Y1, Y2, Y3, Y4 and Pd, a coarser mesh of k-points may change the gradient by up to a quarter, or by 0.04 × 10²¹ V/m² where it is small.", "Where the asymmetry is near 1, Vzz's sign and axis say little.", "The remaining notes are on the crystal's structure and ground state.", "DFT often gives a metal weak moments that the real one lacks, so this one's may not be real."]}, "run_times": {"this_property": ["Our DFT code, r²SCAN single point with electric field gradients, 2 runs (11 atoms, spin-polarised): 69 s (320 k-points) and 2.2 min (768 k-points) on 16 vCPUs.", "Our DFT code, r²SCAN single point (11 atoms, 320 k-points, spin-polarised): 66 s on 16 vCPUs (AMD EPYC).", "Together these used 71 vCPU-minutes."]}}